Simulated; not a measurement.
{"formula": "Sr3La2CoFe4O15", "space_group": "R-3m", "property": "electric field gradients and quadrupole couplings", "method": {"name": "r²SCAN+U (U = 2.3 eV on Co and 2.5 eV on Fe)", "program": "dft", "known_error": "In our tests on 74 crystals, none a known magnet or with a U, 83 quadrupole couplings lay typically 10% from the measured ones, but small ones can be far off, and in four salts with nearly degenerate d orbitals Fe's Mössbauer splittings were mostly 1.6 to 3 times too large."}, "notes": ["The gradients are for atoms at rest. Vzz is the tensor's principal value of largest size. A coupling is the size of eQVzz/h, for the isotope's tabulated quadrupole moment Q (Stone, IAEA, INDC(NDS)-0833, 2021). A site's number counts its element's sites in the structure's order.", "The gradients are those of the magnetic state, whose order, uneven filling of the orbitals or slight distortion can give a site a gradient or an asymmetry that the structure's symmetry forbids. Where it makes a site's atoms differ, the largest is given. An NQR line leaves out the hyperfine field of that order, which would split it.", "The remaining notes are on the crystal's structure and ground state.", "r²SCAN+U can choose the wrong magnetic order, or give one to a crystal that really has none."], "caution": "Some of these results are doubtful; see the notes after them.", "values": {"sites": {"Sr1": {"Vzz_1e21_V_per_m2": -0.33, "asymmetry": 0.0, "isotope": "87Sr", "quadrupole_coupling_size_MHz": 2.41, "highest_NQR_line_MHz": 0.401}, "Sr2": {"Vzz_1e21_V_per_m2": 1.59, "asymmetry": 0.0, "isotope": "87Sr", "quadrupole_coupling_size_MHz": 11.7, "highest_NQR_line_MHz": 1.95}, "La": {"Vzz_1e21_V_per_m2": -2.39, "asymmetry": 0.0, "isotope": "139La", "quadrupole_coupling_size_MHz": 11.9, "highest_NQR_line_MHz": 2.55}, "Co": {"Vzz_1e21_V_per_m2": 11.2, "asymmetry": 0.0, "Vzz_axis": "along c", "isotope": "59Co", "quadrupole_coupling_size_MHz": 114, "highest_NQR_line_MHz": 24.4}, "Fe1": {"Vzz_1e21_V_per_m2": 0.55, "asymmetry": 0.0}, "Fe2": {"Vzz_1e21_V_per_m2": 0.04}, "O1": {"Vzz_1e21_V_per_m2": 9.51, "asymmetry": 0.29, "isotope": "17O", "quadrupole_coupling_size_MHz": 5.89, "highest_NQR_line_MHz": 1.74}, "O2": {"Vzz_1e21_V_per_m2": 10.9, "asymmetry": 0.26, "isotope": "17O", "quadrupole_coupling_size_MHz": 6.77, "highest_NQR_line_MHz": 2.0}, "O3": {"Vzz_1e21_V_per_m2": 8.95, "asymmetry": 0.34, "isotope": "17O", "quadrupole_coupling_size_MHz": 5.54, "highest_NQR_line_MHz": 1.63}}}, "structure": {"cell": {"a": 5.464, "c": 33.501}, "sites": [["Sr", "3a", 0, 0, 0], ["Sr", "6c", 0, 0, 0.1989], ["La", "6c", 0, 0, 0.4019], ["Co", "3b", 0, 0, 0.5], ["Fe", "6c", 0, 0, 0.1012], ["Fe", "6c", 0, 0, 0.3], ["O", "9e", 0.5, 0, 0], ["O", "18h", 0.1629, 0.8371, 0.5347], ["O", "18h", 0.1665, 0.8335, 0.733]], "relaxed_in": "r²SCAN+U (U = 2.3 eV on Co and 2.5 eV on Fe)", "starting_structure": "a calculated one from the Materials Project"}, "ground_state": {"method": "r²SCAN+U", "program": "dft", "energy_above_hull_meV_per_atom": 8, "magnetic_order": "ferromagnetic"}, "notes_on_the_results": {"notes": ["By Löwdin's projections, Co's d orbitals hold 7.07 electrons, and dxy + dx²−y² − (dxz + dyz)/2 − dz² is +0.42, with z along the axis of Vzz. These counts move charge from anions to cations, so they compare only between sites with like neighbours, and to about 0.03 electron. A positive imbalance makes Vzz more positive, but uneven p orbitals, which aren't counted, often outweigh it.", "At Sr1, Sr2, La, Fe1, Fe2, O1, O2 and O3, a coarser mesh of k-points may change the gradient by up to a quarter, or by 0.04 × 10²¹ V/m² where it is small.", "At Fe2 the asymmetry comes out as 0.00. Only Vzz is given as a value, and it shows only that the gradient is near zero, since in a metal so small a one may be mostly the k-mesh's noise.", "The remaining notes are on the crystal's structure and ground state.", "The Co and Fe ions lie on a symmetry axis and, by a rough count from the net moment, may have their d level partly filled, and no run started from a Jahn–Teller distortion that alternates from ion to ion. So r²SCAN+U could have missed a gap that needs such a distortion, or an order of the orbitals or charges.", "The electrons with a U may settle in several states, and this is the lowest that a search found in this cell.", "The crystal comes out as a metal with its U, which suits insulators: a U favours moments, and an order of charges or orbitals that would open a gap can be missed."]}, "run_times": {"this_property": ["r²SCAN+U single point with electric field gradients, 2 runs (25 atoms, spin-polarised): 36 s (242 k-points) and 54 s (432 k-points) on 16 vCPUs (AMD EPYC).", "r²SCAN+U single point (25 atoms, 392 k-points, spin-polarised): 58 s on 16 vCPUs (AMD EPYC).", "Together these used 39 vCPU-minutes."]}}